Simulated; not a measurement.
{"material": "amorphous SiO₂/largely crystalline HfO₂ with an oxide layer of B", "family": "dipole layers between amorphous silica and largely crystalline hafnia", "design": {"dopant": "B", "codopant": null, "share": 50}, "added_cations_1e14_per_cm2": {"B": 7.26}, "method": "Learned potentials made this structure. NEP89 quenched the two films, and PET-MAD relaxed them, and then, with every mass set to 25 u, melted the middle of the stack at 5000 K, held it at 3200 K for 4.5 ps, cooled it to 1400 K in 9 ps and then to 100 K, and relaxed it. r²SCAN at 500 eV (PAW, Γ point, dipole correction) then relaxed it for up to 12 steps, towards 0.12 eV/Å. Atoms tagged 0 stayed where the potentials put them, and those tagged 2 moved as one body. A threshold shift is the vacuum step of a blank, which is the same stack with a layer of HfO₂, less this stack's.", "check_against_measurements": "This method missed its check: for six elements, differences between mean shifts were 0.32 V off, where 0.25 was allowed and predicting no change gives 0.44. That supports a large change's direction, and not its size. The other quantities are unchecked. No measured shift was compared for B.", "limits": "There is no silicon channel, gate metal or fixed charge, and the layer was put at the interface by hand. The potentials have no explicit long-range electrostatics. PET-MAD's energies favour large dipoles more than r²SCAN's do, so it probably exaggerates differences between layers. The slab's free faces can set its gap.", "note": "This is one small glass. Its step scatters by about 0.8 V from glass to glass, so only the mean of many is a prediction. A state's shares are as the DFT code divides it among the atoms, and another division would give other shares.", "caution": "Some of these results are doubtful; see the notes after them.", "zero_of_the_shifts": "The blank only adds HfO₂ to HfO₂, which should shift nothing, yet its vacuum step lies 0.26 ± 0.05 V from that of the stack with no layer, for an unknown cause. So the zero of these shifts is unsure by about that much, and those from the blank were mostly more negative than the measured ones. This layer's mean shift is negative from the blank and positive from the stack with no layer, so the calculation doesn't show which way it moves a threshold.", "threshold_shift_of_all_cells_V": {"mean": -0.07, "standard_error": 0.08, "cells": 127, "mean_from_the_stack_with_no_layer": 0.189}, "r2SCAN": {"vacuum_step_hafnia_less_silica_eV": -1.417, "slab_gap_eV": 4.253, "highest_filled_state_shares": {"O": 0.95, "Si": 0.0, "Hf": 0.05, "B": 0.0}, "lowest_empty_state_shares": {"O": 0.38, "Si": 0.0, "Hf": 0.61, "B": 0.01}, "threshold_shift_V": -0.21, "largest_force_left_eV_per_angstrom": 0.09, "dopants": {"B": {"effective_coordination_number": 2.95, "oxygen_bond_angstrom": 1.368, "share_of_its_oxygens_on_Si": 0.36, "share_of_its_oxygens_on_Hf": 0.55}}, "Si_O_Si_bridges": 42, "oxygens_on_one_Si": 12, "O_O_bonds": 0}, "structure_from_the_learned_potentials": {"cell_angstrom": [10.5, 10.5, 29.0], "elements": "O O O Si O Si Si Si O O O O O O Si O Si Si O O O O O O Si O Si O O Si Si Si O Si O O O Si Si O O O O O O O O Si O O O Si O Si O O O O O O Si O Si O Si O Si O Si O Si O O O O O O O Hf O O O O O O Hf Hf Hf O Hf O Hf O O Hf O O O O O O O O O O Hf O O Hf O O O O Hf O Hf Hf O O O O Hf O Hf O O Hf O O O Hf Hf O O Hf Hf Hf Hf O Hf Hf O O Hf O B B O O O O O O O O O B B O B B B B O", "tags": "10100011111111100111100011000101010111110011101110101110000000100111000011211211212212221111122212121121122211221111222221211221111121222221222111111111111111111111", "positions_angstrom": [[6.371, 8.041, 11.498], [4.009, 0.845, 5.928], [10.417, 0.445, 11.711], [4.506, 9.771, 6.043], [3.148, 3.468, 6.396], [2.521, 4.906, 6.992], [3.115, 4.462, 9.792], [8.637, 3.022, 9.362], [5.483, 10.451, 12.372], [1.732, 7.256, 12.45], [9.264, 2.137, 13.304], [5.586, 6.407, 13.893], [2.41, 5.508, 10.745], [9.387, 9.244, 13.466], [6.458, 4.19, 11.018], [4.399, 2.02, 8.288], [7.486, 9.611, 6.235], [3.72, 2.198, 9.746], [4.269, 2.104, 13.094], [3.649, 0.975, 10.753], [7.912, 10.231, 11.559], [7.993, 0.663, 6.093], [10.472, 0.589, 6.478], [8.596, 8.468, 5.82], [6.438, 9.673, 11.357], [5.597, 5.568, 10.789], [9.773, 7.464, 6.376], [3.448, 8.718, 5.332], [9.188, 4.302, 8.506], [4.056, 0.704, 12.308], [3.411, 1.947, 6.991], [0.922, 6.081, 13.232], [0.634, 7.739, 5.487], [10.199, 2.024, 11.955], [2.069, 1.305, 7.649], [2.945, 10.214, 12.937], [1.991, 9.557, 15.326], [9.407, 9.69, 11.902], [2.355, 7.123, 10.966], [7.061, 3.267, 9.788], [2.666, 6.396, 6.284], [0.243, 10.16, 8.874], [9.722, 8.604, 10.695], [2.309, 3.049, 9.589], [1.084, 2.793, 12.243], [9.349, 5.873, 6.304], [5.868, 9.958, 9.874], [3.28, 9.49, 14.361], [1.5, 7.854, 9.807], [8.902, 1.745, 8.372], [4.454, 3.576, 10.35], [9.834, 4.478, 7.017], [3.883, 7.634, 10.913], [8.663, 5.406, 12.725], [9.494, 2.723, 10.692], [1.863, 9.152, 7.172], [10.144, 7.732, 7.953], [6.03, 9.548, 5.462], [9.42, 3.087, 6.212], [0.948, 4.583, 7.166], [9.185, 1.55, 6.772], [3.348, 5.159, 8.349], [5.385, 7.123, 10.572], [7.209, 9.273, 7.798], [2.166, 7.961, 6.058], [7.891, 4.894, 11.449], [0.113, 8.57, 9.32], [10.152, 5.767, 12.265], [1.078, 0.036, 7.534], [4.611, 9.432, 7.641], [5.838, 8.989, 8.596], [5.655, 7.423, 8.984], [1.772, 4.712, 13.448], [7.392, 0.002, 15.971], [1.664, 4.338, 23.616], [5.176, 8.035, 20.049], [0.439, 3.984, 16.415], [4.103, 0.829, 23.665], [8.391, 9.066, 15.202], [8.424, 2.636, 15.481], [1.699, 2.591, 21.659], [8.043, 9.741, 19.505], [1.663, 0.838, 23.612], [6.916, 7.832, 23.616], [3.974, 1.98, 16.844], [5.541, 4.332, 22.142], [0.292, 4.334, 22.14], [8.209, 6.081, 23.24], [10.183, 9.624, 17.42], [10.007, 9.526, 19.394], [0.289, 0.789, 19.978], [1.577, 2.408, 19.518], [5.343, 4.317, 19.923], [4.106, 4.331, 23.666], [5.54, 0.83, 22.143], [9.354, 0.834, 23.668], [2.784, 3.664, 18.478], [1.701, 9.582, 21.658], [0.669, 4.248, 19.951], [9.356, 4.333, 23.666], [3.286, 6.392, 18.911], [0.284, 7.789, 20.027], [9.672, 2.586, 21.85], [1.884, 2.556, 14.454], [4.605, 6.67, 16.019], [8.207, 9.581, 23.241], [9.677, 9.586, 21.852], [4.424, 2.581, 21.852], [4.05, 9.746, 19.514], [4.48, 10.351, 14.994], [6.951, 6.083, 21.657], [9.675, 6.083, 21.847], [2.263, 9.38, 18.696], [6.888, 3.595, 16.234], [5.932, 0.362, 20.046], [10.1, 5.683, 16.229], [8.206, 2.583, 23.243], [4.426, 9.58, 21.85], [6.952, 9.577, 21.659], [6.915, 4.335, 23.613], [1.665, 7.832, 23.61], [5.532, 0.575, 16.43], [1.702, 6.08, 21.654], [2.224, 3.112, 16.311], [8.527, 7.437, 16.468], [4.426, 6.08, 21.85], [0.29, 0.836, 22.142], [3.457, 1.353, 19.605], [5.743, 3.032, 14.719], [3.246, 4.758, 15.899], [1.419, 6.094, 19.413], [1.519, 10.199, 17.096], [9.357, 7.831, 23.662], [6.785, 6.853, 18.081], [0.293, 7.832, 22.138], [5.544, 7.83, 22.143], [2.957, 6.08, 23.238], [2.956, 2.582, 23.241], [4.106, 7.83, 23.666], [5.22, 6.178, 19.163], [2.957, 9.579, 23.24], [6.949, 2.581, 21.66], [6.913, 0.831, 23.613], [4.607, 2.819, 18.646], [0.375, 6.582, 14.664], [7.007, 10.043, 20.274], [5.373, 2.86, 13.4], [7.94, 6.669, 13.418], [6.12, 3.419, 12.413], [3.804, 7.968, 14.166], [5.172, 4.753, 17.319], [8.788, 4.386, 14.024], [0.506, 6.44, 17.738], [6.74, 8.372, 14.436], [4.886, 9.858, 17.789], [8.041, 5.229, 16.815], [4.294, 5.381, 16.401], [8.851, 3.005, 14.254], [1.33, 1.614, 17.568], [6.742, 7.149, 13.841], [4.628, 7.05, 14.695], [1.593, 3.343, 13.396], [7.693, 6.572, 17.162], [6.375, 2.291, 17.596]]}, "structure_after_r2SCAN": {"cell_angstrom": [10.5, 10.5, 29.0], "elements": "O O O Si O Si Si Si O O O O O O Si O Si Si O O O O O O Si O Si O O Si Si Si O Si O O O Si Si O O O O O O O O Si O O O Si O Si O O O O O O Si O Si O Si O Si O Si O Si O O O O O O O Hf O O O O O O Hf Hf Hf O Hf O Hf O O Hf O O O O O O O O O O Hf O O Hf O O O O Hf O Hf Hf O O O O Hf O Hf O O Hf O O O Hf Hf O O Hf Hf Hf Hf O Hf Hf O O Hf O B B O O O O O O O O O B B O B B B B O", "tags": "10100011111111100111100011000101010111110011101110101110000000100111000011211211212212221111122212121121122211221111222221211221111121222221222111111111111111111111", "positions_angstrom": [[6.408, 8.055, 11.495], [4.009, 0.845, 5.928], [10.444, 0.469, 11.73], [4.506, 9.771, 6.043], [3.148, 3.468, 6.396], [2.521, 4.906, 6.992], [3.086, 4.469, 9.79], [8.65, 3.019, 9.359], [5.508, 10.471, 12.362], [1.797, 7.323, 12.439], [9.283, 2.186, 13.303], [5.608, 6.46, 13.84], [2.395, 5.536, 10.728], [9.397, 9.269, 13.459], [6.542, 4.213, 11.046], [4.399, 2.02, 8.288], [7.486, 9.611, 6.235], [3.718, 2.229, 9.742], [4.304, 2.122, 13.088], [3.67, 1.004, 10.748], [7.936, 10.255, 11.542], [7.993, 0.663, 6.093], [10.472, 0.589, 6.478], [8.596, 8.468, 5.82], [6.462, 9.687, 11.35], [5.685, 5.579, 10.81], [9.773, 7.464, 6.376], [3.448, 8.718, 5.332], [9.188, 4.302, 8.506], [4.083, 0.725, 12.297], [3.411, 1.947, 6.991], [0.98, 6.154, 13.213], [0.634, 7.739, 5.487], [10.216, 2.049, 11.955], [2.069, 1.305, 7.649], [2.96, 10.24, 12.909], [1.976, 9.573, 15.285], [9.428, 9.713, 11.896], [2.386, 7.153, 10.946], [7.084, 3.279, 9.805], [2.666, 6.396, 6.284], [0.243, 10.16, 8.874], [9.744, 8.617, 10.7], [2.289, 3.054, 9.573], [1.084, 2.859, 12.217], [9.349, 5.873, 6.304], [5.875, 9.96, 9.872], [3.274, 9.513, 14.334], [1.531, 7.888, 9.792], [8.902, 1.745, 8.372], [4.423, 3.609, 10.354], [9.834, 4.478, 7.017], [3.924, 7.624, 10.911], [8.751, 5.463, 12.725], [9.509, 2.712, 10.679], [1.863, 9.152, 7.172], [10.144, 7.732, 7.953], [6.03, 9.548, 5.462], [9.42, 3.087, 6.212], [0.948, 4.583, 7.166], [9.185, 1.55, 6.772], [3.348, 5.159, 8.349], [5.425, 7.123, 10.575], [7.209, 9.273, 7.798], [2.166, 7.961, 6.058], [7.983, 4.876, 11.479], [0.124, 8.575, 9.316], [10.211, 5.88, 12.231], [1.078, 0.036, 7.534], [4.611, 9.432, 7.641], [5.838, 8.989, 8.596], [5.655, 7.423, 8.984], [1.811, 4.772, 13.408], [7.366, 0.079, 15.905], [1.618, 4.434, 23.554], [5.136, 8.126, 19.993], [0.466, 4.071, 16.403], [4.057, 0.924, 23.604], [8.388, 9.137, 15.192], [8.447, 2.73, 15.476], [1.654, 2.687, 21.597], [8.003, 9.832, 19.455], [1.617, 0.934, 23.55], [6.87, 7.928, 23.554], [3.978, 2.055, 16.816], [5.495, 4.428, 22.08], [0.247, 4.43, 22.078], [8.163, 6.177, 23.178], [10.13, 9.721, 17.365], [9.968, 9.622, 19.342], [0.237, 0.886, 19.923], [1.537, 2.495, 19.454], [5.304, 4.406, 19.889], [4.06, 4.426, 23.604], [5.495, 0.926, 22.082], [9.308, 0.929, 23.606], [2.778, 3.731, 18.445], [1.656, 9.678, 21.596], [0.634, 4.341, 19.886], [9.311, 4.428, 23.604], [3.254, 6.472, 18.852], [0.242, 7.883, 19.969], [9.626, 2.681, 21.788], [1.899, 2.616, 14.419], [4.669, 6.706, 15.981], [8.161, 9.676, 23.18], [9.631, 9.682, 21.79], [4.378, 2.676, 21.791], [3.988, 9.825, 19.463], [4.46, 10.382, 14.979], [6.905, 6.179, 21.595], [9.629, 6.179, 21.785], [2.197, 9.469, 18.64], [6.887, 3.631, 16.248], [5.882, 0.447, 19.99], [10.084, 5.74, 16.17], [8.16, 2.678, 23.181], [4.38, 9.675, 21.788], [6.906, 9.673, 21.597], [6.87, 4.43, 23.551], [1.619, 7.927, 23.548], [5.506, 0.639, 16.397], [1.656, 6.175, 21.592], [2.24, 3.183, 16.268], [8.502, 7.491, 16.428], [4.38, 6.176, 21.788], [0.244, 0.932, 22.081], [3.413, 1.423, 19.576], [5.772, 3.046, 14.718], [3.274, 4.818, 15.853], [1.379, 6.187, 19.354], [1.472, 10.262, 17.028], [9.311, 7.927, 23.601], [6.778, 6.911, 18.056], [0.247, 7.928, 22.076], [5.498, 7.926, 22.081], [2.911, 6.176, 23.176], [2.91, 2.678, 23.179], [4.06, 7.926, 23.605], [5.187, 6.261, 19.12], [2.911, 9.675, 23.178], [6.903, 2.677, 21.598], [6.867, 0.927, 23.551], [4.593, 2.882, 18.633], [0.434, 6.642, 14.647], [6.96, 10.132, 20.215], [5.406, 2.875, 13.397], [7.97, 6.688, 13.412], [6.16, 3.432, 12.415], [3.814, 7.998, 14.149], [5.173, 4.794, 17.302], [8.975, 4.461, 14.03], [0.457, 6.52, 17.686], [6.764, 8.423, 14.385], [4.834, 9.934, 17.751], [8.02, 5.283, 16.784], [4.323, 5.429, 16.369], [8.921, 3.075, 14.257], [1.334, 1.678, 17.509], [6.768, 7.196, 13.798], [4.661, 7.092, 14.657], [1.611, 3.406, 13.359], [7.677, 6.622, 17.13], [6.372, 2.325, 17.595]]}, "notes_on_the_results": {"known_limit": "The melt's height was fixed by an assumed volume for each oxide, mostly near its crystal's, so the added thickness largely repeats that input, and says little about which volumes suit a glass. Also, the blank's own HfO₂ opens about two Si–O–Si bridges a cell, and leaves about four more oxygens on one Si, so a gain in bridges against the blank needn't mean that a layer makes any. "}, "run_times": ["melt and quench of 2 cells with the learned potential PET-MAD, 64 runs (164 atoms): 2,351 to 4,803 s each on 4 vCPUs (AMD EPYC, Intel Xeon).", "r²SCAN relaxation, 128 runs (164 atoms): 96 to 655 s each on 16 vCPUs (AMD EPYC, Intel Xeon).", "HSE06 single point, 4 runs (164 atoms): 414 to 902 s each on 16 vCPUs (AMD EPYC, Intel Xeon)."]}